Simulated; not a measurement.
{"formula": "La2MgZn4In3", "space_group": "P-4m2", "property": "plasma frequency and Fermi velocity", "method": {"name": "r²SCAN", "program": "The DFT code and BoltzTraP2 26.3.1", "known_error": "In our tests on 28 metals, its plasma frequencies missed the measured ones by 13% in the median and were mostly too high, most of all in the magnets Fe and FeSn, at 1.7 and 2.6 times the measured."}, "notes": ["BoltzTraP2 interpolated the bands from 243 irreducible k-points. The sums over the Fermi surface are at 300 K, without spin–orbit coupling. The plasma frequency is Drude's, unscreened. All electrons are taken to have one mean free path λ, which isn't calculated. Correlations that make electrons heavier are left out."], "values": {"plasma_frequency_eV": 4.38, "rms_fermi_velocity_1e5_m_per_s": 7.03, "resistivity_times_mean_free_path_1e-16_ohm_m2": 18.9, "lowest_plasma_frequency_eV": 3.46, "highest_plasma_frequency_eV": 4.78, "resistivity_times_mean_free_path_along_best_axis_1e-16_ohm_m2": 15.9, "resistivity_times_mean_free_path_along_worst_axis_1e-16_ohm_m2": 30.3}, "structure": {"cell": {"a": 4.498, "c": 11.272}, "sites": [["La", "2g", 0, 0.5, 0.2597], ["Mg", "1a", 0, 0, 0], ["Zn", "1c", 0.5, 0.5, 0.5], ["Zn", "1d", 0, 0, 0.5], ["Zn", "2g", 0, 0.5, 0.8619], ["In", "1b", 0.5, 0.5, 0], ["In", "2g", 0, 0.5, 0.6317]], "relaxed_in": "r²SCAN", "starting_structure": "a calculated one from the Alexandria database"}, "ground_state": {"method": "r²SCAN", "program": "dft", "energy_above_hull_meV_per_atom": 22, "magnetic_order": "none"}, "notes_on_the_results": {"notes": ["The plasma frequency is 4.78 eV in the ab plane and 3.46 along c, with a root mean square of 4.38. On their own k-mesh, these sums have 0.34 states per eV and atom at the Fermi level.", "The resistivity times λ is 15.9 × 10⁻¹⁶ Ω m² in the ab plane and 30.3 along c, with a harmonic mean of 18.9."]}, "run_times": {"this_property": ["r²SCAN single point with band energies (10 atoms, 196 k-points, bands at 45 k-points): 29 s on 4 vCPUs (AMD EPYC).", "r²SCAN single point with band energies, 4 runs (10 atoms, 196 k-points): from 12 s (bands at 105 k-points) to 36 s (bands at 320 k-points) on 16 vCPUs (AMD EPYC), summing to 99 s.", "BoltzTraP2, band interpolation and Boltzmann transport, 3 runs (10 atoms, 5 bands): from 7 s (45 irreducible k-points) to 8 s (243 irreducible k-points) on 4 vCPUs (AMD EPYC), summing to 23 s.", "Together these used 30 vCPU-minutes."]}}